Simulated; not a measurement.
{"material": "Rh(001) on ZnO(11−20) (wurtzite structure)", "family": "metal films on oxides and halides", "design": {"metal": "Rh(001)", "substrate": "ZnO(11-20)"}, "interface": "Rh(001) on ZnO(11−20) (wurtzite structure)", "metal_structure": "fcc", "model": "A clean film on a clean face, at 0 K. It is strained to a common cell with at least six of its atoms to a layer, and never to a smaller one or a multiple of that, even where the two lattices match, so it usually meets the face at many different sites. The work of adhesion is the work to part them, or twice the metal's surface energy if that is less. The contact angle follows from it by the Young–Dupré equation.", "method": "r²SCAN+rVV10 with PAW at 450 eV, in the DFT code. The learned potential PET-MAD searched for the face's reconstruction and the film's placing, and DFT relaxed the lowest that it found, with the ceramic's lower half held and the film's outer layers rigid. There is no dipole correction. Each material's crystal and surface energy, and an insulator's band edges, were calculated once beforehand, and aren't among this design's timed runs.", "check_against_measurements": {"summary": "The work of adhesion was compared with published wetting, mostly read at second hand (Harding 1970, Ogino 1973, Li 1992, Gladkikh 2015, and others). Nearly all is of liquid drops, whose works were divided by 0.78, the median ratio of the liquids' measured tensions to the calculated surface energies. On 46 pairs, changes were 0.73 J/m² off, against 0.84 for predicting none, but changes of substrate alone were no better than predicting none, and Fe, Co and Ni on silica came out about 1 J/m² too low. So the least change is supported only for a change of metal. A single contact angle, fitted to all pairs, does better, at 0.60. Pairs that reacted in the laboratory were left out, though some are allowed here, such as Ti on MgO. The angle was not scored, and the height and the barrier are unchecked. Three pairs that were found later, on Y₂O₃ and BaTiO₃, were missed by 0.4 to 0.6 J/m², and leave those figures nearly as they are. Only 16 of the listed crystals were compared, so the rest are unchecked, as are films of Sb, Bi and compounds.", "properties": {"work of adhesion": {"bar": "missed, with an error in a change of 0.73 J/m² where at most 0.45 was allowed, and 73% of signs right where 80% were needed", "least_change_taken_as_resolved": "0.8 J/m²"}}, "failed": {"a work of adhesion's change between two substrates": "an error in a change of 0.68 J/m², against a bar of 0.45 and 0.60 for predicting no change"}}, "warnings": ["A barrier below about 1 eV may be no barrier at all, since r²SCAN's Fermi level stops near its own conduction edge, which lies up to 0.8 eV below HSE06's."], "caution": "Some of these results are doubtful; see the notes after them.", "work_of_adhesion_J_per_m2": 1.89, "work_to_part_J_per_m2": 1.89, "work_to_part_before_sides_relax_J_per_m2": 2.59, "work_to_part_by_PET_MAD_J_per_m2": 1.36, "given_back_as_sides_relax_J_per_m2": {"film": 0.19, "ceramic": 0.51}, "contact_angle_degrees": 113, "metal_surface_energy_J_per_m2": 3.08, "ceramic_surface_energy_mean_of_both_faces_J_per_m2": 1.36, "first_layer_above_highest_ceramic_atom_angstrom": 1.95, "first_layer_to_nearest_ceramic_atom": {"Rh–Zn": {"least_angstrom": 2.5, "mean_angstrom": 2.61, "film_atoms": 12, "film_atoms_near_the_least": 12, "near_means_within_angstrom": 0.35}, "Rh–O": {"least_angstrom": 2.04, "mean_angstrom": 2.66, "film_atoms": 12, "film_atoms_near_the_least": 6, "near_means_within_angstrom": 0.35}}, "in_the_top_angstrom_of_a_cell_of_the_bare_face": "2 O and 2 Zn", "area_angstrom2": 87.1, "film_principal_strains": [0.069, -0.054], "angle_as_laid_between_film_shortest_in_plane_bond_and_face_shortest_repeat_degrees": 40.7, "k_mesh": [4, 2, 1], "electron_barrier_with_HSE06_edges_eV": 0.43, "ceramic_HSE06_gap_on_its_mesh_eV": 2.56, "barrier_range_over_the_middle_atoms_eV": 0.17, "barrier_definition": "The bulk's HSE06 conduction edge, lined up on the electrostatic potential at the slab's middle atoms, less the slab's r²SCAN+rVV10 Fermi level. The range is the span of those atoms' line-ups. That span is between single sites of a thin, relaxed slab, and isn't the mean's error. In 173 test designs the innermost atoms alone moved the mean by at most about 0.25 eV.", "bulk_HSE06_and_r2SCAN_edges_seconds_on_16_CPUs": 14, "structure_relaxed_by_PET_MAD": {"cell_angstrom": [[-5.586, 5.195, 0.0], [-5.586, -10.391, 0.0], [0.0, 0.0, 26.903]], "elements": ["Zn", "Zn", "Zn", "Zn", "Zn", "Zn", "O", "O", "O", "O", "O", "O", "Zn", "Zn", "Zn", "Zn", "Zn", "Zn", "O", "O", "O", "O", "O", "O", "Zn", "Zn", "Zn", "Zn", "Zn", "Zn", "O", "O", "O", "O", "O", "O", "Zn", "Zn", "Zn", "O", "O", "O", "Zn", "Zn", "Zn", "O", "O", "O", "Zn", "Zn", "Zn", "O", "O", "O", "Zn", "Zn", "Zn", "O", "O", "O", "Zn", "Zn", "Zn", "Zn", "Zn", "Zn", "O", "O", "O", "O", "O", "O", "Rh", "Rh", "Rh", "Rh", "Rh", "Rh", "Rh", "Rh", "Rh", "Rh", "Rh", "Rh", "Rh", "Rh", "Rh", "Rh", "Rh", "Rh", "Rh", "Rh", "Rh", "Rh", "Rh", "Rh", "Rh", "Rh", "Rh", "Rh", "Rh", "Rh", "Rh", "Rh", "Rh", "Rh", "Rh", "Rh", "Rh", "Rh", "Rh", "Rh", "Rh", "Rh", "Rh", "Rh", "Rh", "Rh", "Rh", "Rh"], "positions_angstrom": [[-3.511, -5.309, 5.737], [-9.097, -5.309, 5.737], [-3.511, -0.114, 5.737], [-7.66, -2.711, 5.732], [-7.66, -7.906, 5.732], [-2.074, -2.711, 5.732], [-9.349, -1.941, 5.5], [-3.763, 3.254, 5.5], [-3.763, -1.941, 5.5], [-7.411, -4.538, 5.5], [-1.825, 0.658, 5.5], [-7.411, 0.658, 5.5], [-6.493, 0.022, 7.08], [-6.493, -5.173, 7.08], [-0.907, 0.022, 7.08], [-4.68, -7.77, 7.082], [-4.68, 2.621, 7.082], [-4.68, -2.575, 7.082], [-6.534, -1.95, 7.118], [-6.534, -7.146, 7.118], [-6.534, 3.245, 7.118], [-10.225, -4.547, 7.119], [-4.639, 0.648, 7.119], [-4.639, -4.547, 7.119], [-3.724, -5.197, 8.748], [-9.31, -5.197, 8.748], [-3.724, -0.002, 8.748], [-7.448, -2.6, 8.748], [-7.448, -7.795, 8.748], [-1.862, -2.6, 8.748], [-9.31, -1.973, 8.748], [-3.724, 3.222, 8.748], [-3.724, -1.973, 8.748], [-7.448, -4.571, 8.748], [-1.862, 0.624, 8.748], [-7.448, 0.624, 8.748], [-6.526, -0.021, 10.345], [-6.545, -5.204, 10.382], [-0.902, 0.018, 10.34], [-6.505, -1.992, 10.353], [-6.531, -7.18, 10.374], [-6.502, 3.236, 10.362], [-4.66, -7.8, 10.353], [-4.64, 2.624, 10.364], [-4.652, -2.642, 10.331], [-10.2, -4.588, 10.424], [-4.686, 0.654, 10.318], [-4.658, -4.612, 10.407], [-3.716, -5.204, 12.043], [-9.338, -5.214, 12.117], [-3.746, 0.004, 11.88], [-9.288, -1.984, 11.985], [-3.776, 3.198, 12.062], [-3.636, -1.956, 11.869], [-7.448, -2.629, 11.947], [-7.47, -7.741, 12.022], [-1.805, -2.64, 11.963], [-7.464, -4.589, 12.047], [-1.911, 0.677, 11.916], [-7.432, 0.595, 11.987], [-6.581, -0.013, 13.625], [-6.371, -4.981, 13.654], [-1.197, -0.062, 13.528], [-4.639, -7.873, 13.525], [-4.646, 2.537, 13.678], [-4.416, -2.439, 13.541], [-6.374, -2.003, 13.437], [-6.371, -6.965, 13.423], [-6.597, 3.173, 13.65], [-10.482, -4.616, 13.62], [-4.687, 0.525, 13.495], [-4.482, -4.436, 13.675], [-13.81, -3.817, 15.42], [-12.18, -1.854, 15.48], [-9.436, 1.404, 15.687], [-13.141, -6.812, 15.608], [-11.24, -4.602, 15.722], [-9.458, -2.57, 15.904], [-7.602, -0.388, 15.889], [-11.311, -8.703, 15.88], [-9.362, -6.609, 15.813], [-13.221, 0.611, 15.844], [-11.879, 2.652, 15.428], [-15.542, -5.716, 15.414], [-15.03, -3.257, 17.677], [-13.151, -1.098, 17.72], [-11.282, 1.172, 17.555], [-9.418, 3.31, 17.512], [-13.158, -4.99, 17.596], [-11.334, -2.826, 17.676], [-9.531, -0.641, 17.631], [-7.65, 1.519, 17.629], [-11.314, -6.716, 17.607], [-9.484, -4.594, 17.674], [-7.59, -2.361, 17.681], [-5.728, -0.222, 17.654], [-13.186, -3.03, 19.509], [-11.324, -0.866, 19.509], [-9.462, 1.299, 19.509], [-13.186, -6.927, 19.509], [-11.324, -4.762, 19.509], [-9.462, -2.597, 19.509], [-7.6, -0.432, 19.509], [-11.324, -8.659, 19.509], [-9.462, -6.494, 19.509], [-13.186, 0.866, 19.509], [-11.324, 3.031, 19.509], [-15.048, -5.195, 19.509], [-15.048, -3.247, 21.403], [-13.186, -1.082, 21.403], [-11.324, 1.083, 21.403], [-9.462, 3.248, 21.403], [-13.186, -4.979, 21.403], [-11.324, -2.814, 21.403], [-9.462, -0.649, 21.403], [-7.6, 1.516, 21.403], [-11.324, -6.71, 21.403], [-9.462, -4.546, 21.403], [-7.6, -2.381, 21.403], [-5.738, -0.216, 21.403]]}, "structure_relaxed_by_DFT": {"cell_angstrom": [[-5.586, 5.195, 0.0], [-5.586, -10.391, 0.0], [0.0, 0.0, 26.903]], "elements": ["Zn", "Zn", "Zn", "Zn", "Zn", "Zn", "O", "O", "O", "O", "O", "O", "Zn", "Zn", "Zn", "Zn", "Zn", "Zn", "O", "O", "O", "O", "O", "O", "Zn", "Zn", "Zn", "Zn", "Zn", "Zn", "O", "O", "O", "O", "O", "O", "Zn", "Zn", "Zn", "O", "O", "O", "Zn", "Zn", "Zn", "O", "O", "O", "Zn", "Zn", "Zn", "O", "O", "O", "Zn", "Zn", "Zn", "O", "O", "O", "Zn", "Zn", "Zn", "Zn", "Zn", "Zn", "O", "O", "O", "O", "O", "O", "Rh", "Rh", "Rh", "Rh", "Rh", "Rh", "Rh", "Rh", "Rh", "Rh", "Rh", "Rh", "Rh", "Rh", "Rh", "Rh", "Rh", "Rh", "Rh", "Rh", "Rh", "Rh", "Rh", "Rh", "Rh", "Rh", "Rh", "Rh", "Rh", "Rh", "Rh", "Rh", "Rh", "Rh", "Rh", "Rh", "Rh", "Rh", "Rh", "Rh", "Rh", "Rh", "Rh", "Rh", "Rh", "Rh", "Rh", "Rh"], "positions_angstrom": [[-3.511, -5.309, 5.737], [-9.097, -5.309, 5.737], [-3.511, -0.114, 5.737], [-7.66, -2.711, 5.732], [-7.66, -7.906, 5.732], [-2.074, -2.711, 5.732], [-9.349, -1.941, 5.5], [-3.763, 3.254, 5.5], [-3.763, -1.941, 5.5], [-7.411, -4.538, 5.5], [-1.825, 0.658, 5.5], [-7.411, 0.658, 5.5], [-6.493, 0.022, 7.08], [-6.493, -5.173, 7.08], [-0.907, 0.022, 7.08], [-4.68, -7.77, 7.082], [-4.68, 2.621, 7.082], [-4.68, -2.575, 7.082], [-6.534, -1.95, 7.118], [-6.534, -7.146, 7.118], [-6.534, 3.245, 7.118], [-10.225, -4.547, 7.119], [-4.639, 0.648, 7.119], [-4.639, -4.547, 7.119], [-3.724, -5.197, 8.748], [-9.31, -5.197, 8.748], [-3.724, -0.002, 8.748], [-7.448, -2.6, 8.748], [-7.448, -7.795, 8.748], [-1.862, -2.6, 8.748], [-9.31, -1.973, 8.748], [-3.724, 3.222, 8.748], [-3.724, -1.973, 8.748], [-7.448, -4.571, 8.748], [-1.862, 0.624, 8.748], [-7.448, 0.624, 8.748], [-6.531, -0.034, 10.344], [-6.538, -5.215, 10.375], [-0.895, 0.011, 10.337], [-6.5, -1.997, 10.334], [-6.528, -7.183, 10.355], [-6.503, 3.234, 10.352], [-4.665, -7.804, 10.353], [-4.648, 2.616, 10.356], [-4.655, -2.656, 10.328], [-10.199, -4.588, 10.407], [-4.701, 0.652, 10.296], [-4.655, -4.62, 10.403], [-3.723, -5.21, 12.063], [-9.339, -5.227, 12.108], [-3.743, -0.002, 11.846], [-9.294, -1.981, 11.964], [-3.772, 3.193, 12.027], [-3.619, -1.956, 11.836], [-7.471, -2.651, 11.915], [-7.473, -7.757, 12.001], [-1.8, -2.655, 11.957], [-7.471, -4.604, 12.013], [-1.915, 0.67, 11.886], [-7.443, 0.59, 11.964], [-6.57, -0.011, 13.589], [-6.384, -5.002, 13.625], [-1.209, -0.081, 13.5], [-4.628, -7.871, 13.525], [-4.622, 2.544, 13.652], [-4.411, -2.421, 13.505], [-6.355, -1.998, 13.341], [-6.368, -6.976, 13.377], [-6.58, 3.155, 13.633], [-10.517, -4.615, 13.554], [-4.671, 0.531, 13.454], [-4.506, -4.417, 13.668], [-13.848, -3.905, 15.384], [-12.185, -1.895, 15.432], [-9.412, 1.489, 15.639], [-13.172, -6.791, 15.552], [-11.203, -4.571, 15.648], [-9.429, -2.573, 15.892], [-7.564, -0.354, 15.868], [-11.306, -8.689, 15.825], [-9.32, -6.628, 15.761], [-13.243, 0.589, 15.798], [-11.98, 2.626, 15.295], [-15.597, -5.755, 15.352], [-15.015, -3.241, 17.645], [-13.145, -1.09, 17.674], [-11.294, 1.185, 17.507], [-9.395, 3.351, 17.511], [-13.132, -4.954, 17.582], [-11.312, -2.819, 17.633], [-9.514, -0.59, 17.551], [-7.638, 1.536, 17.585], [-11.294, -6.692, 17.542], [-9.474, -4.585, 17.645], [-7.568, -2.304, 17.629], [-5.689, -0.158, 17.627], [-13.168, -3.006, 19.462], [-11.306, -0.841, 19.462], [-9.444, 1.324, 19.462], [-13.168, -6.902, 19.462], [-11.306, -4.737, 19.462], [-9.444, -2.573, 19.462], [-7.582, -0.408, 19.462], [-11.306, -8.634, 19.462], [-9.444, -6.469, 19.462], [-13.168, 0.891, 19.462], [-11.306, 3.056, 19.462], [-15.03, -5.17, 19.462], [-15.03, -3.222, 21.356], [-13.168, -1.057, 21.356], [-11.306, 1.108, 21.356], [-9.444, 3.272, 21.356], [-13.168, -4.954, 21.356], [-11.306, -2.789, 21.356], [-9.444, -0.624, 21.356], [-7.582, 1.54, 21.356], [-11.306, -6.686, 21.356], [-9.444, -4.521, 21.356], [-7.582, -2.356, 21.356], [-5.72, -0.191, 21.356]]}, "notes_on_the_results": {"warnings": ["The first layer's atoms have moved sideways against one another by 0.5 Å in rms, so that layer has turned or rearranged under the rest of the film, and the results are for that structure. In PET-MAD this placing takes 1.36 J/m² to part, against a median of 1.36 for all 16."]}, "run_times": ["search of a film's placings with PET-MAD (120 atoms): 92 s on 16 vCPUs (AMD EPYC).", "r²SCAN+rVV10 relaxation of a slab, 5 runs (48 to 120 atoms): 36 to 438 s each on 16 vCPUs (AMD EPYC).", "r²SCAN+rVV10 levels of a slab (120 atoms): 68 s on 16 vCPUs (AMD EPYC)."]}